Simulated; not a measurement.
{"formula": "K2PO3F", "space_group": "Pnma", "property": "orbital make-up of the electronic states", "method": {"name": "r²SCAN, with Löwdin's projections of the states", "program": "our DFT code", "known_error": "In our tests on 61 crystals, our DFT code and VASP agreed within 0.05 eV on a centre and 1 point on a share nine times in ten, but another choice of orbitals often changes a share by 10 to 60% of itself, and typically moves a centre by 0.1 eV, or by 0.3 for an early metal's d and 0.7 for a metal's p."}, "notes": ["Our DFT code projects the states on free atoms' orbitals, made orthogonal by Löwdin's method, and our own script averages over energy, so counts and shares are approximate.", "A shell's centre is the mean energy of the middle 80% of its filled states, over all its element's atoms, and its marks are the means around their 10% and 90% points. Its count includes its share of the bonds, so a formally empty shell has one too.", "What a shell has below the lowest energy that is counted, as in the 2s bands of N, O and F, is left out, so its count can be short.", "Energies are from the valence-band top, and states are counted down to −12 eV, or −17 for K 3p. A shell may have gaps between its marks, so its centre is a mean and needn't be a level. Weight in a distant band can pull a mark far out, and the centre too.", "The shares of the highest filled and the lowest empty state are means over any states that are degenerate with them. Those within 0.3 eV can differ, since a flatter band nearby can outweigh that state.", "The remaining notes are on the crystal's structure and ground state.", "The gap in r²SCAN is typically 20 to 30% too narrow, by our tests."], "caution": "Some of these results are doubtful; see the notes after them.", "structure": {"cell": {"a": 7.554, "b": 5.935, "c": 10.075}, "sites": [["K", "4c", 0.0121, 0.25, 0.2196], ["K", "4c", 0.1724, 0.25, 0.5734], ["P", "4c", 0.2366, 0.25, 0.9118], ["O", "4c", 0.3205, 0.25, 0.048], ["O", "8d", 0.2381, 0.5356, 0.334], ["F", "4c", 0.0232, 0.25, 0.9443]], "relaxed_in": "r²SCAN", "starting_structure": "a calculated one from the Materials Project"}, "values": {"filled_shells": {"K 3p": {"electrons_per_atom": 6.0, "centre_eV": -11.39, "lower_mark_eV": -11.8, "upper_mark_eV": -11.0}, "P 3p": {"electrons_per_atom": 1.1, "centre_eV": -4.49, "lower_mark_eV": -7.3, "upper_mark_eV": -2.3}, "O 2p": {"electrons_per_atom": 5.1, "centre_eV": -2.14, "lower_mark_eV": -5.0, "upper_mark_eV": -0.4}, "F 2p": {"electrons_per_atom": 5.6, "centre_eV": -5.4, "lower_mark_eV": -8.2, "upper_mark_eV": -3.0}}, "shares_within_0.3_eV_of_the_valence_band_top_percent": {"O 2p": 99, "the rest": 1}, "shares_within_0.3_eV_of_the_conduction_band_bottom_percent": {"O 2p": 2, "F 2p": 1, "the rest": 98}, "shares_of_the_highest_filled_state_percent": {"O 2p": 99, "the rest": 1}, "shares_of_the_lowest_empty_state_percent": {"O 2p": 1, "the rest": 99}}, "ground_state": {"method": "r²SCAN", "program": "our DFT code", "energy_above_hull_meV_per_atom": 0, "magnetic_order": "none"}, "notes_on_the_results": {"notes": ["The highest energy at which K 3p holds most of the states is −10.86 eV, and the next band begins 2.55 eV above that.", "The rest of the states lies in shells that aren't named, such as most elements' outer s, or in no orbital, as between the atoms. At the conduction-band bottom it is so large that the named shells are a poor description. Most metals' empty p shells aren't projected on, so their neighbours' counts and shares take in part of that weight."]}, "run_times": {"this_property": ["Our DFT code, r²SCAN single point with density of states (28 atoms, 60 k-points, 480-point k-mesh for the density of states): 55 s on 16 vCPUs (AMD EPYC)."]}}